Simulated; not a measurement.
{"formula": "CuNb13O33", "space_group": "C2/m", "property": "orbital make-up of the electronic states", "method": {"name": "r²SCAN, with Löwdin's projections of the states", "program": "our DFT code", "known_error": "In our tests on 61 crystals, our DFT code and VASP agreed within 0.05 eV on a centre and 1 point on a share nine times in ten, but another choice of orbitals often changes a share by 10 to 60% of itself, and typically moves a centre by 0.1 eV, or by 0.3 for an early metal's d and 0.7 for a metal's p."}, "notes": ["Our DFT code projects the states on free atoms' orbitals, made orthogonal by Löwdin's method, and our own script averages over energy, so counts and shares are approximate.", "A shell's centre is the mean energy of the middle 80% of its filled states, over all its element's atoms, and its marks are the means around their 10% and 90% points. Its count includes its share of the bonds, so a formally empty shell has one too.", "What a shell has below the lowest energy that is counted, as in the 2s bands of N, O and F, is left out, so its count can be short.", "Energies are from the valence-band top, and states are counted down to −12 eV. A shell may have gaps between its marks, so its centre is a mean and needn't be a level. Weight in a distant band can pull a mark far out, and the centre too.", "The shares of the highest filled and the lowest empty state are means over any states that are degenerate with them. Those within 0.3 eV can differ, since a flatter band nearby can outweigh that state.", "The rest of the states lies in shells that aren't named, such as most elements' outer s, or in no orbital, as between the atoms. Most metals' empty p shells aren't projected on, so their neighbours' counts and shares take in part of that weight.", "The remaining notes are on the crystal's structure and ground state.", "r²SCAN binds monovalent Cu in oxides too weakly against divalent Cu and the metal, by about 0.1 eV for each Cu atom in our test against measurement. So it makes Cu₂O unstable against CuO and Cu, though the real one is stable.", "r²SCAN puts Cu's and Ag's filled d levels too high, so such a compound's gap is typically 0.8 to 1.5 eV too narrow, and can close."], "structure": {"cell": {"a": 22.618, "b": 3.811, "c": 15.502, "beta": 91.55}, "sites": [["Cu", "2a", 0, 0, 0], ["Nb", "2c", 0, 0, 0.5], ["Nb", "4i", 0.0694, 0, 0.7285], ["Nb", "4i", 0.088, 0, 0.1805], ["Nb", "4i", 0.1389, 0, 0.9665], ["Nb", "4i", 0.156, 0, 0.4082], ["Nb", "4i", 0.2242, 0, 0.6385], ["Nb", "4i", 0.2927, 0, 0.8726], ["O", "2d", 0, 0.5, 0.5], ["O", "4i", 0.0125, 0, 0.2116], ["O", "4i", 0.0345, 0, 0.6198], ["O", "4i", 0.0731, 0, 0.0487], ["O", "4i", 0.0825, 0, 0.453], ["O", "4i", 0.102, 0, 0.865], ["O", "4i", 0.129, 0, 0.2896], ["O", "4i", 0.1526, 0, 0.6931], ["O", "4i", 0.1821, 0, 0.1131], ["O", "4i", 0.1959, 0, 0.5267], ["O", "4i", 0.2235, 0, 0.9306], ["O", "4i", 0.2512, 0, 0.3624], ["O", "4i", 0.2664, 0, 0.7636], ["O", "4i", 0.3201, 0, 0.5989], ["O", "4i", 0.3455, 0, 0.0028], ["O", "4i", 0.3884, 0, 0.8336], ["O", "4i", 0.4294, 0, 0.2536]], "relaxed_in": "r²SCAN", "starting_structure": "a measured one from the Crystallography Open Database"}, "values": {"filled_shells": {"Cu 3d": {"electrons_per_atom": 9.6, "centre_eV": -0.66, "lower_mark_eV": -2.7, "upper_mark_eV": -0.2}, "Nb 4d": {"electrons_per_atom": 2.5, "centre_eV": -5.12, "lower_mark_eV": -6.7, "upper_mark_eV": -3.2}, "O 2p": {"electrons_per_atom": 4.8, "centre_eV": -3.88, "lower_mark_eV": -6.2, "upper_mark_eV": -2.1}}, "shares_within_0.3_eV_of_the_valence_band_top_percent": {"Cu 3d": 70, "O 2p": 19, "Nb 4d": 3, "the rest": 8}, "shares_within_0.3_eV_of_the_conduction_band_bottom_percent": {"Nb 4d": 95, "O 2p": 4, "the rest": 1}, "shares_of_the_highest_filled_state_percent": {"Cu 3d": 69, "O 2p": 13, "Nb 4d": 2, "the rest": 16}, "shares_of_the_lowest_empty_state_percent": {"Nb 4d": 98, "O 2p": 2}}, "ground_state": {"method": "r²SCAN", "program": "our DFT code", "energy_above_hull_meV_per_atom": 3, "magnetic_order": "none"}, "run_times": {"this_property": ["Our DFT code, r²SCAN single point with density of states (47 atoms, 147 k-points, 900-point k-mesh for the density of states): 3.4 min on 16 vCPUs (AMD EPYC)."]}}